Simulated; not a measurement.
{"formula": "LaRhIrGa2", "space_group": "P4/nmm", "property": "optical response and colour of a metal", "method": {"name": "r²SCAN", "program": "dft", "known_error": "In our tests on 21 metals, its reflectance near 633 nm missed the measured one by 4 percentage points in the median, but by 19 to 28 in copper, TiN and AuAl₂, and in an earlier test by 38 in VN."}, "notes": ["The spectrum is that of independent particles, without local fields or spin–orbit coupling. The free electrons' damping isn't calculated, but taken as 0.1 eV. The transitions between bands are smeared by 0.1 eV, and their lifetimes, which would smooth peaks and dips, are left out.", "A reflectance is a flat surface's at normal incidence, and the colour is that of its mirror reflection in daylight. They and ε are means over polarisations. The film is free-standing and has that mean ε, and the sunlight is AM1.5G. The sphere is far smaller than the wavelength, and a value for a range is a mean over photon energy. The dip is the lowest clear local minimum from 390 to 750 nm, and its place is only rough.", "r²SCAN misplaces the f levels of La, so the transitions from or to them are unreliable.", "The lowest plasmon is taken as the first energy at which ε₁ rises through zero with an ε₂ under 2, or under 5 if that zero is sharp. The strongest peak of energy loss can lie far higher. Over 8 eV ε₁ often grazes zero, so the plasmon can be many eV wide, and another zero could have counted. Its energy hasn't been tested against measurement."], "structure": {"origin_choice": 2, "cell": {"a": 4.328, "c": 10.08}, "sites": [["La", "2c", 0.25, 0.25, 0.2414], ["Rh", "2a", 0.75, 0.25, 0], ["Ir", "2c", 0.25, 0.25, 0.6308], ["Ga", "2b", 0.75, 0.25, 0.5], ["Ga", "2c", 0.25, 0.25, 0.8797]], "relaxed_in": "r²SCAN", "starting_structure": "a calculated one from the Open Quantum Materials Database"}, "values": {"unscreened_plasma_energy_of_free_electrons_eV": 3.75, "least_unscreened_plasma_energy_over_polarisations_eV": 2.76, "polarisation_of_plasmon_and_onset": "across c", "lowest_plasmon_eV": 13.54, "interband_onset_eV": null, "reflectance_percent": {"450 nm": 54, "550 nm": 55, "633 nm": 51, "650 nm": 51}, "permittivity_at_633_nm": {"ε1": 2.9, "ε2": 20}, "dip_in_reflectance": {"wavelength_nm": 650, "reflectance_percent": 51}, "interband_ε2": {"0.5 eV": 49, "0.75 eV": 43, "1 eV": 37, "1.25 eV": 26, "1.5 eV": 30, "2 eV": 21, "3 eV": 16, "5 eV": 6.4}, "colour_CIELAB": {"L*": 79, "a*": -2, "b*": 1, "C*": 2}, "sunlight_absorbed_by_an_opaque_piece_percent": 42, "daylight_through_a_10_nm_film_percent": 21, "width_of_hyperbolic_range_eV": 0.0, "absorption_of_a_small_sphere_in_water_um2_per_um3": {"400 to 700 nm": 14, "700 to 1350 nm": 5.1}, "mean_interband_ε2_from_800_to_2500_nm": 36}, "ground_state": {"method": "r²SCAN", "program": "dft", "energy_above_hull_meV_per_atom": 0, "magnetic_order": "none"}, "notes_on_the_results": {"notes": ["The free electrons' plasma energy is 3.75 eV (4.2 across c and 2.8 along c). The plasmon is given for light polarised across c, where the crystal conducts best. That polarisation's ε₁ first rises through zero at 1.11 eV, but with an ε₂ of 27 that is too damped to count as a plasmon. The lowest zero that is sharp, or has little loss, is the plasmon at 13.54 eV.", "For light polarised across c, the ε₂ of the transitions between bands is already over 1 at 0.3 eV, the lowest energy that is looked at, so no onset is given. A clear window, in which it stays under 1 just above the plasmon, is looked for only where the plasmon lies under 5 eV.", "The absorption of a small sphere of it in water has no strong, clear peak between 0.5 and 5 eV, but rises to 75 μm² per μm³ by 5 eV. The sphere's plasmon needs ε₁ near −3.5 and a small ε₂.", "From 5.50 eV to 7.88 eV, ε₁ is negative for one polarisation and positive for another, and that is the widest of several such stretches. But to count as hyperbolic it has to be larger in size than ε₂ in both, and no such range is 0.05 eV wide. Within that stretch it comes nearest at 7.19 eV, where ε is 1.4 + 5.8i across c and −1.2 + 5.2i along c."]}, "run_times": {"this_property": ["r²SCAN single point with independent-particle optics (10 atoms, 294 k-points, 147-point k-mesh for the optics, 174 bands, k·p interpolation between the k-points): 55 s on 4 vCPUs (AMD EPYC)."]}}